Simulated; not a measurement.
{"formula": "Zr6Fe23", "space_group": "Fm-3m", "property": "electric field gradients and quadrupole couplings", "method": {"name": "r²SCAN", "program": "dft", "known_error": "In our tests on 74 crystals, none a known magnet or with a U, 83 quadrupole couplings lay typically 10% from the measured ones, but small ones can be far off, and in four salts with nearly degenerate d orbitals Fe's Mössbauer splittings were mostly 1.6 to 3 times too large."}, "notes": ["The gradients are for atoms at rest. Vzz is the tensor's principal value of largest size. A coupling is the size of eQVzz/h, for the isotope's tabulated quadrupole moment Q (Stone, IAEA, INDC(NDS)-0833, 2021). A site's number counts its element's sites in the structure's order.", "The gradients are those of the magnetic state, whose order, uneven filling of the orbitals or slight distortion can give a site a gradient or an asymmetry that the structure's symmetry forbids. Where it makes a site's atoms differ, the largest is given. An NQR line leaves out the hyperfine field of that order, which would split it.", "The remaining notes are on the crystal's structure and ground state.", "r²SCAN puts the magnetic metals Cr, Fe and Co too low in energy beside many of their compounds, so one that has been made can seem unstable, most of all where that element is among its competing phases.", "r²SCAN can give a metal moments that are too large, or that the real one lacks, and can choose the wrong order."], "caution": "Some of these results are doubtful; see the notes after them.", "structure": {"cell": {"a": 11.749}, "sites": [["Zr", "24e", 0.2956, 0, 0], ["Fe", "4a", 0, 0, 0], ["Fe", "24d", 0, 0.25, 0.25], ["Fe", "32f", 0.1215, 0.1215, 0.1215], ["Fe", "32f", 0.3267, 0.3267, 0.3267]], "relaxed_in": "r²SCAN", "starting_structure": "a calculated one from the Materials Project"}, "values": {"sites": {"Zr": {"Vzz_1e21_V_per_m2": 6.84, "asymmetry": 0.0, "Vzz_axis": "along ⟨100⟩", "isotope": "91Zr", "quadrupole_coupling_size_MHz": 29.1, "highest_NQR_line_MHz": 8.73}, "Fe1": {"Vzz_1e21_V_per_m2": 0.0}, "Fe2": {"Vzz_1e21_V_per_m2": -4.9, "asymmetry": 0.33}, "Fe3": {"Vzz_1e21_V_per_m2": -2.54, "asymmetry": 0.0}, "Fe4": {"Vzz_1e21_V_per_m2": 3.87, "asymmetry": 0.0}}}, "ground_state": {"method": "r²SCAN", "program": "dft", "energy_above_hull_meV_per_atom": 5, "magnetic_order": "ferrimagnetic"}, "notes_on_the_results": {"notes": ["Among the atoms of Zr, Vzz lies along 3 different directions.", "At Fe2, Fe3 and Fe4, a coarser mesh of k-points may change the gradient by up to a quarter, or by 0.04 × 10²¹ V/m² where it is small."]}, "run_times": {"this_property": ["r²SCAN single point with electric field gradients, 2 runs (29 atoms, spin-polarised): 34 s (5×5×5 k-mesh) and 73 s (7×7×7 k-mesh) on 16 vCPUs (AMD EPYC)."]}}